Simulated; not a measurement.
{"formula": "RbNbB2O6", "space_group": "Pmn2_1", "property": "orbital make-up of the electronic states", "method": {"name": "r²SCAN, with Löwdin's projections of the states", "program": "our DFT code", "known_error": "In our tests on 61 crystals, our DFT code and VASP agreed within 0.05 eV on a centre and 1 point on a share nine times in ten, but another choice of orbitals often changes a share by 10 to 60% of itself, and typically moves a centre by 0.1 eV, or by 0.3 for an early metal's d and 0.7 for a metal's p."}, "notes": ["Our DFT code projects the states on free atoms' orbitals, made orthogonal by Löwdin's method, and our own script averages over energy, so counts and shares are approximate.", "A shell's centre is the mean energy of the middle 80% of its filled states, over all its element's atoms, and its marks are the means around their 10% and 90% points. Its count includes its share of the bonds, so a formally empty shell has one too.", "What a shell has below the lowest energy that is counted, as in the 2s bands of N, O and F, is left out, so its count can be short.", "Energies are from the valence-band top, and states are counted down to −12 eV, or −17 for Rb 4p. A shell may have gaps between its marks, so its centre is a mean and needn't be a level. Weight in a distant band can pull a mark far out, and the centre too.", "The shares of the highest filled and the lowest empty state are means over any states that are degenerate with them. Those within 0.3 eV can differ, since a flatter band nearby can outweigh that state.", "The rest of the states lies in shells that aren't named, such as most elements' outer s, or in no orbital, as between the atoms. Most metals' empty p shells aren't projected on, so their neighbours' counts and shares take in part of that weight.", "These states are calculated without spin–orbit coupling, which would split Rb 4p.", "The remaining notes are on the crystal's structure and ground state.", "In a wide-gap oxide of Ti, V, Nb, Ta, Mo or W, the gap in r²SCAN is typically 0 to 15% below the measured edge of absorption, by our tests."], "structure": {"cell": {"a": 7.482, "b": 3.971, "c": 9.471}, "sites": [["Rb", "2a", 0, 0.0467, 0], ["Nb", "2a", 0, 0.3229, 0.3962], ["B", "4b", 0.1652, 0.5172, 0.6837], ["O", "2a", 0, 0.5483, 0.7515], ["O", "2a", 0, 0.8714, 0.3972], ["O", "4b", 0.1811, 0.3862, 0.5525], ["O", "4b", 0.1906, 0.368, 0.2555]], "relaxed_in": "r²SCAN", "starting_structure": "a calculated one from the Materials Cloud three-dimensional crystals database, as copied in the data set Massive Atomic Diversity"}, "values": {"filled_shells": {"Rb 4p": {"electrons_per_atom": 6.0, "centre_eV": -8.67, "lower_mark_eV": -8.8, "upper_mark_eV": -8.5}, "Nb 4d": {"electrons_per_atom": 2.6, "centre_eV": -3.51, "lower_mark_eV": -6.2, "upper_mark_eV": -1.6}, "B 2p": {"electrons_per_atom": 1.0, "centre_eV": -4.46, "lower_mark_eV": -7.0, "upper_mark_eV": -2.2}, "O 2p": {"electrons_per_atom": 4.9, "centre_eV": -2.56, "lower_mark_eV": -6.1, "upper_mark_eV": -0.5}}, "shares_within_0.3_eV_of_the_valence_band_top_percent": {"O 2p": 97, "Nb 4d": 1, "the rest": 1}, "shares_within_0.3_eV_of_the_conduction_band_bottom_percent": {"Nb 4d": 72, "O 2p": 15, "B 2p": 10, "the rest": 2}, "shares_of_the_highest_filled_state_percent": {"O 2p": 98, "Nb 4d": 1, "the rest": 1}, "shares_of_the_lowest_empty_state_percent": {"Nb 4d": 74, "B 2p": 13, "O 2p": 12, "the rest": 1}}, "ground_state": {"method": "r²SCAN", "program": "our DFT code", "energy_above_hull_meV_per_atom": 0, "magnetic_order": "none"}, "notes_on_the_results": {"notes": ["The highest energy at which Rb 4p holds most of the states is −8.46 eV, and the next band begins 0.55 eV above that."]}, "run_times": {"this_property": ["Our DFT code, r²SCAN single point with density of states (20 atoms, 84 k-points, 672-point k-mesh for the density of states): 54 s on 16 vCPUs (AMD EPYC)."]}}